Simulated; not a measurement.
{"fragment": "cyclo[CCCH2CHCHCHCHCH2]", "formula": "C8H8", "face": "θ-CuAl₂(101)", "about": "Part of a network of reactions for the thermal atomic layer deposition of CuAl2 on itself. The slab was cut from the crystal at rev-vdW-DF2's lattice (a = 6.044, c = 4.870 Å), and is 6.3 Å thick, with its lowest 42% of atoms held and Al and Cu outermost. In rev-vdW-DF2 its surface energy is 20% above that of the lowest face that was tried, (001), at chemical potentials midway between those of the film's equilibria with its two neighbouring solids. In rev-vdW-DF2's tests of this slab with Cl, CO and an adatom, a finer k-mesh than the energies' moved an energy of adsorption by up to 0.03 eV (2.5%), a wider cell (where the site was the same) by 0.01 eV (1.1%), and more held layers by 0.11 eV (10.4%), where the percentages are of those energies' mean size. By rev-vdW-DF2's static energies this ending would take up more Al even at the film's Al-poor limit, so a lone fragment here binds to a face that would probably be partly covered. The film is taken to be this form of the crystal, though it may grow in another, or be amorphous.", "method": "Plane-wave PAW DFT. rev-vdW-DF2 made the structures and vibrations, from starts that learned potentials proposed, and r²SCAN+rVV10, optB88-vdW and RPBE are single points on those structures. optB88-vdW is close kin to rev-vdW-DF2, so their agreement shows little, and RPBE has no dispersion, so it binds large fragments too weakly. A star marks what is adsorbed. Each fragment is alone in its cell on a clean face, where a film that grows is crowded and rough. Energies are electronic, with no zero-point energy unless they say so. The slab is Al48Cu24, with its lowest 30 atoms held, in a cell of 1.41 nm² by 22.5 Å, with a dipole correction. Its k-mesh is 2×2 shifted for structures and 3×3 shifted for energies, which are extrapolated from a Gaussian smearing of 0.2 eV. Each energy had a search for lower electronic states. rev-vdW-DF2's also tested for a magnet, and the other methods have spin only where it found one. Free molecules and solids were relaxed in rev-vdW-DF2 too, in cells and meshes of their own, and each method has one cutoff for them and the slab. Atoms count as bonded within 1.22 times the sum of their covalent radii plus 0.1 Å, and hollows of different stacking aren't told apart. Wavenumbers are with the slab held still, so by the reduced mass the stretch of a bond to one of its atoms is too low, by up to about half where that atom is much the lighter.", "search": "The learned potential PET-MAD relaxed 112 starts, which were made by docking it at random sites. It then tried 96 changes to the lowest. Another learned potential relaxed 144 more starts. DFT relaxed 5 of the proposed structures.", "known_errors": ["Against 9 binding energies of H, O and small molecules on Ru, Rh and Ir, derived from measurements, the mean absolute error was 0.33 eV (29% of the mean size) in rev-vdW-DF2, 0.49 (43%) in r²SCAN+rVV10, 0.33 (29%) in optB88-vdW and 0.29 (25%) in RPBE. In rev-vdW-DF2, all of them were too strong. RPBE's error is mostly that of NH₃ and two alkanes, which it binds too weakly or not at all. In rev-vdW-DF2, 7 differences between them of over 0.2 eV (0.61 on average) were 25% off, and 100% had the right sign. So rev-vdW-DF2 missed our pass mark (0.2 eV and 25%, with differences under 50% off and 85% right in sign). Trends between faces are barely tested. No measured case had a halogen, a precursor or a large ligand, or was on Mo or a compound.", "A random 75 early fragments were searched again, about three times as hard and from another seed. In rev-vdW-DF2 that found a state over 0.1 eV lower (3% of a mean formation energy) in 6 of them, by at most 0.8 eV. The larger ones among them had had about 50 to 65 starts on PET-MAD, where later ones have 112."], "first_starts_that_became_something_else_on_PET-MAD": {"[C]1[CH2][CH][CH]2[CH][CH][CH2][C]12*": 2}, "formation_energy_eV": {"reaction": "8 CH4(g) → cyclo[CCCH2CHCHCHCHCH2]* + 12 H2(g)", "rev-vdW-DF2": 9.2, "r²SCAN+rVV10": 10.28, "optB88-vdW": 9.05, "RPBE": 11.69, "range": "2.64 eV, 26% of their mean size (1.23 eV without RPBE)", "signs": "agree"}, "in_rev-vdW-DF2": {"bonded": "C to 1 Al and 1 Cu (×2); C to 1 Al (×2)", "bonds_to_the_slab_Å": {"C1–Al(s)": [1.98], "C1–Cu(s)": [2.15], "C2–Al(s)": [2.04], "C2–Cu(s)": [2.18], "C6–Al(s)": [2.08], "C12–Al(s)": [2.14]}, "own_bonds_Å": {"C1–C2": 1.38, "C2–C3": 1.52, "C3–C6": 1.54, "C6–C8": 1.48, "C8–C10": 1.37, "C10–C12": 1.47, "C1–C14": 1.52, "C12–C14": 1.53}, "bader_charge_e": -2.52, "bader_charges_e": {"C1": -0.77, "C2": -0.69, "C3": 0.04, "C6": -0.52, "C8": -0.08, "C10": -0.07, "C12": -0.49, "C14": 0.04}, "work_function_eV": {"clean": 4.6, "with_it": 4.33}, "d_band_centre_of_the_bonded_atoms_when_clean_eV": -3.3, "largest_move_of_a_slab_atom_Å": 0.61, "poses_and_their_eV_above_it_on_the_structures_mesh": [["C to 1 Al and 1 Cu (×2); C to 1 Al (×2)", 0.0], ["C to 1 Al and 1 Cu (×2)", 0.03], ["C to 1 Al and 1 Cu (×2); C to 1 Al", 0.04], ["C to 1 Al and 1 Cu (×2); C to 1 Al (×3)", 0.21], ["C to 1 Al and 1 Cu (×2); C to 1 Al", 0.24]], "structure_Å": "C1 0.00 0.00 1.26; C2 0.00 1.38 1.21; C3 -0.75 2.20 2.25; H4 -0.32 3.22 2.28; H5 -0.60 1.76 3.25; C6 -2.25 2.34 1.96; H7 -2.63 3.25 2.45; C8 -3.22 1.26 2.21; H9 -4.23 1.66 2.41; C10 -3.20 -0.12 2.19; H11 -4.19 -0.56 2.41; C12 -2.18 -1.13 1.95; H13 -2.49 -2.08 2.42; C14 -0.72 -0.82 2.32; H15 -0.19 -1.78 2.45; H16 -0.69 -0.31 3.29; Cu(s) -1.13 0.57 -0.48; Al(s) 0.92 -1.03 -0.16; Al(s) 0.87 2.31 -0.39; Al(s) -2.58 2.79 -0.04; Al(s) -2.33 -1.64 -0.12"}, "run_times": ["a search for a fragment's poses with the learned potential PET-MAD (88 atoms): 633 s on 16 vCPUs (AMD EPYC).", "relaxations with a learned potential, and not DFT (88 atoms): 38 s on one shared H100.", "rev-vdW-DF2 relaxation of a slab, 6 runs (72 to 88 atoms): 53 to 224 s each on 16 vCPUs (AMD EPYC, Intel Xeon).", "rev-vdW-DF2 single point on a slab, with a search for lower electronic states, 4 runs (72 to 88 atoms): 18 to 537 s each on 16 vCPUs (AMD EPYC, Intel Xeon).", "r²SCAN+rVV10 single point on a slab, with a search for lower electronic states, 2 runs (72 to 88 atoms): 152 to 274 s each on 16 vCPUs (Intel Xeon).", "optB88-vdW single point on a slab, with a search for lower electronic states, 2 runs (72 to 88 atoms): 28 to 38 s each on 16 vCPUs (AMD EPYC).", "RPBE single point on a slab, with a search for lower electronic states, 2 runs (72 to 88 atoms): 21 to 147 s each on 16 vCPUs (AMD EPYC, Intel Xeon).", "rev-vdW-DF2 force constants of an adsorbate by finite differences in the DFT code, 3 runs (88 atoms): 414 to 734 s each on 16 vCPUs (AMD EPYC, Intel Xeon)."]}